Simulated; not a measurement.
{"formula": "Mg8Au2Al", "space_group": "Imm2", "property": "Mössbauer parameters", "of": {"nucleus": "197Au"}, "method": {"name": "r²SCAN", "program": "dft", "known_error": "Those of linear gold(I) were 11 to 38% too small, and those of square-planar gold(III) up to 1.9 mm/s off, most of all where the measured one is near zero."}, "notes": ["Spin–orbit coupling is left out, which can move the gradients at and beside Au. In our tests it moved some heavy elements' by next to nothing, and Bi's in Bi₂Se₃ by over half.", "The line was fitted to shifts from −1.47 to +2.45 mm/s, so one outside that range may be further off."], "caution": "Some of these results are doubtful; see the notes after them.", "values": {"sites": {"Au1": {"isomer_shift_mm_per_s": null, "quadrupole_splitting_mm_per_s": -1.04, "Vzz_1e21_V_per_m2": -9.63, "asymmetry": 0.37, "Vzz_axis": "along b"}, "Au2": {"isomer_shift_mm_per_s": null, "quadrupole_splitting_mm_per_s": 0.52, "Vzz_1e21_V_per_m2": 4.89, "asymmetry": 0.16, "Vzz_axis": "along b"}}}, "structure": {"cell": {"a": 4.616, "b": 6.877, "c": 13.704}, "sites": [["Mg", "2a", 0, 0, 0], ["Mg", "2a", 0, 0, 0.3337], ["Mg", "4d", 0, 0.222, 0.5187], ["Mg", "4d", 0, 0.2408, 0.8194], ["Mg", "4d", 0, 0.2756, 0.1647], ["Au", "2b", 0, 0.5, 0.6651], ["Au", "2b", 0, 0.5, 0.9859], ["Al", "2b", 0, 0.5, 0.3487]], "relaxed_in": "r²SCAN", "starting_structure": "a calculated one from the Alexandria database"}, "ground_state": {"method": "r²SCAN", "program": "dft", "energy_above_hull_meV_per_atom": 44, "magnetic_order": "none"}, "notes_on_the_results": {"notes": ["The parameters are for atoms at rest. Velocities are for the γ ray of 77.3 keV. The splitting has the sign of eQVzz, for the ground level's tabulated quadrupole moment Q of +547 mb (Stone, IAEA, INDC(NDS)-0833, 2021). A site's number counts its element's sites in the structure's order.", "At Au1 the isomer shift comes out as +4.57 mm/s.", "At Au1, a coarser mesh of k-points changes the quadrupole splitting by 0.07 mm/s.", "At Au2 the isomer shift comes out as +4.58 mm/s.", "At Au2, a coarser mesh of k-points changes the quadrupole splitting by 0.10 mm/s.", "By Löwdin's projections in the DFT code, Au1's d orbitals hold 9.80 electrons, and dxy + dx²−y² − (dxz + dyz)/2 − dz² is 0.00, with z along the axis of Vzz; Au2's d orbitals hold 9.81 electrons, and dxy + dx²−y² − (dxz + dyz)/2 − dz² is 0.00, with z along the axis of Vzz. These counts move charge from anions to cations, so they compare only between sites with like neighbours, and to about 0.03 electron. A positive imbalance makes Vzz more positive, but uneven p orbitals, which aren't counted, often outweigh it.", "The isomer shift is against a source in Pt, from the density at the nucleus by a straight line that is fitted to the measured shifts of 12 sites. It misses those by nearly a fifth of their range, so the shift isn't given as a value.", "The remaining notes are on the crystal's structure and ground state.", "The crystal's relaxation began in space group P1 with 11 atoms in the primitive cell, and ended within 0.03 Å of the higher symmetry of space group Imm2."]}, "run_times": {"this_property": ["r²SCAN single point with electric field gradients (11 atoms, 896 k-points): 97 s on 16 vCPUs (Intel Xeon).", "r²SCAN single point with electric field gradients on a coarser k-mesh as a check (11 atoms, 432 k-points): 3.2 min on 4 vCPUs (Intel Xeon).", "r²SCAN single point (11 atoms, 504 k-points): 62 s on 16 vCPUs (Intel Xeon).", "Together these used 55 vCPU-minutes."]}}